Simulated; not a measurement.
{"reaction": "Se(CF3)2 → Se(CF3) + CF3", "what": "Loss of CF3 from bis(trifluoromethyl)selenium as a radical, in the gas", "ligands": {"CF3": "trifluoromethyl"}, "about": "Each species is calculated as one uncharged molecule in vacuum, in its lowest form found, whatever its form in a real solid, liquid or vapour. Molecules are chosen to fill series, and some have never been made.", "series": ["Loss of CF3 from M(CF3)2 as a radical, in the gas", "Loss of X from SeX2 as a radical, in the gas", "Loss of CF3 from Se(CF3)Z as a radical, in the gas"], "method": {"program": "The DFT code, in Gaussian basis sets, with all electrons and scalar relativity (X2C).", "structures": "Shapes, conformers and spins were searched with the learned potential OrbMol-v2. The lowest few of each spin were then relaxed in PBE0-D3(BJ), which also gave the harmonic vibrations. That used x2c-TZVPPall on C and H, and the energies' basis on other atoms.", "energies": "Single points on those structures, each with a search for lower electronic states, in x2c-TZVPPall (quadruple zeta from K on) with added diffuse functions, and with no counterpoise correction. Open shells are unrestricted, and so is a singlet where that lowers it. Each species has the spin that is lowest in ωB97M-V, which is the main method. ωB97M(2) is a double hybrid.", "CCSD(T)": "On restricted Hartree–Fock orbitals, in x2c-TZVPPall, plus MP2's change on going to x2c-QZVPPall with added diffuse functions. Hf to Hg instead have cc-pwCVTZ-PP and cc-pwCVQZ-PP, with core potentials. The valence is correlated, with any shells just under it, and the rest is frozen. It isn't extrapolated to a complete basis.", "thermal_terms": "An ideal gas at 1 bar, of rigid rotors with PBE0-D3(BJ)'s unscaled harmonic vibrations. The entropy of modes under about 100 cm⁻¹ is damped by Grimme's formula. Only one conformer counts, so entropies and free energies of floppy molecules are rough. All the methods share these terms, and the spin–orbit shift.", "charges_and_bond_orders": "Intrinsic charges and spin populations come from the DFT code's own form of intrinsic atomic orbitals, and bond orders are Wiberg–Mayer indices in similar orbitals.", "spin_orbit_coupling": "Only degenerate radicals' first-order lowering is counted, from their PBE0 orbitals, or for a free atom from the DFT code's built-in PBE atom."}, "check_against_measurements": "On 36 measured main-group bond enthalpies (nearly all to H, halogens or alkyls, and none of them to Ga or In), ωB97M-V is off by a mean of 10 kJ/mol (3.1%), and passes the marks that were set beforehand. Its changes between like molecules are 18% off, and 40 of the 40 clear ones have the right sign. The other methods' mean errors are PBE0-D3(BJ) 4.7% on 39, r²SCAN-D4 5.4% on 39, ωB97M(2) 3.3%, CCSD(T) 3.3% on 38. Cases that the two ωB97M functionals were probably fitted to don't count for those.", "check_of_the_search": "Of 139 random reactions that were searched again, with 2.5 times the effort and other random starts, 0 of 263 species and 2 of 32 saddles came out over 4 kJ/mol lower. The largest fall in a barrier was 41 kJ/mol (13%). The reaction enthalpies moved by a mean of 0.1 kJ/mol (0.04%). That leaves out 1 whose repeat hadn't ended.", "products_less_reactants": {"enthalpy_at_298_K_kJ_per_mol": {"ωB97M-V": 263.5, "PBE0-D3(BJ)": 251.8, "r²SCAN-D4": 249.8, "ωB97M(2)": 267.5, "CCSD(T)": 262.6}, "agreement": "The 5 values agree on its sign. They span 18 kJ/mol, or 7% of ωB97M-V's.", "its_parts_kJ_per_mol": {"ωB97M-V electronic energy": 280.8, "spin–orbit shift": -10.7, "PBE0-D3(BJ) zero-point energy": -7.4, "heating to 298 K": 0.8}, "PBE0-D3(BJ)_entropy_at_298_K_J_per_mol_K": 183, "ωB97M-V_Gibbs_energy_at_1_bar_kJ_per_mol": {"298 K": 209, "500 K": 170, "700 K": 132}, "D3(BJ)_dispersion's_part_of_PBE0's_value_kJ_per_mol": 7.3}, "the_broken_bond_in_PBE0-D3(BJ)": {"ligand": "CF3", "distances_Å": {"Se–C": 1.967}, "bond_order": 0.94, "relaxed_force_constant_N_per_m": 240, "ligand's_intrinsic_charge_e": -0.08, "ligand's_Bader_charge_e": -0.17, "electronic_energy_to_part_the_unrelaxed_fragments_kJ_per_mol": 278, "their_relaxation_afterwards_kJ_per_mol": {"the rest": -1, "the ligand": -8}}, "ceilings_on_the_rate": {"method": "A rough ceiling, as no path was searched: the equilibrium constant, times the rate at which the two products would rejoin if every collision of hard spheres 5 Å across did so, and at most kT/h. A barrier to rejoining, a change of spin or the need to line up makes the real rate lower, perhaps by powers of ten. It's the forward rate alone, in the high-pressure limit, so a small molecule at a reactor's pressure can be far slower, and a surface far faster. The rates aren't checked against measurements, and an error of 10 kJ/mol changes one 8-fold at 300 °C. The methods share their entropies, whose error can be tenfold too, and isn't in the spread.", "200 °C": {"log10_of_the_rate_per_s": {"ωB97M-V": -9.6, "PBE0-D3(BJ)": -8.3, "r²SCAN-D4": -8.1, "ωB97M(2)": -10.0, "CCSD(T)": -9.5}, "spread_across_methods_in_powers_of_ten": 2.0, "in_ωB97M-V": {"set_by": "the products' parting", "ΔH_kJ_per_mol": 261, "log10_of_the_prefactor_of_exp(−ΔH/RT)_per_s": 19.2}}, "300 °C": {"log10_of_the_rate_per_s": {"ωB97M-V": -4.5, "PBE0-D3(BJ)": -3.5, "r²SCAN-D4": -3.3, "ωB97M(2)": -4.9, "CCSD(T)": -4.4}, "spread_across_methods_in_powers_of_ten": 1.6, "in_ωB97M-V": {"set_by": "the products' parting", "ΔH_kJ_per_mol": 260, "log10_of_the_prefactor_of_exp(−ΔH/RT)_per_s": 19.2}}, "400 °C": {"log10_of_the_rate_per_s": {"ωB97M-V": -1.0, "PBE0-D3(BJ)": -0.1, "r²SCAN-D4": 0.1, "ωB97M(2)": -1.3, "CCSD(T)": -0.9}, "spread_across_methods_in_powers_of_ten": 1.4, "in_ωB97M-V": {"set_by": "the products' parting", "ΔH_kJ_per_mol": 259, "log10_of_the_prefactor_of_exp(−ΔH/RT)_per_s": 19.1}}}, "species": [{"species": "Se(CF3)2", "name": "bis(trifluoromethyl)selenium", "formula": "C2F6Se", "spin": "singlet", "starts_relaxed": {"by the learned potential": 16, "by DFT, until clearly higher": 3}, "in_PBE0-D3(BJ)": {"bonds_to_the_centre": [{"ligand": "CF3", "count": 2, "distances_Å": {"Se–C": 1.967}, "bond_order": 0.94, "relaxed_force_constant_N_per_m": 240, "ligand's_intrinsic_charge_e": -0.08}], "angles_degrees": {"C–Se–C": [97]}, "centre's_charge_e": {"intrinsic": 0.15, "Bader": 0.34}, "dipole_moment_D": 0.99, "highest_filled_level_eV": -8.08, "orbital_gap_eV": 6.72, "zero_point_energy_kJ_per_mol": 75.9, "entropy_at_298_K_J_per_mol_K": 391, "strongest_harmonic_infrared_bands_[cm⁻¹,km/mol]": [[1077, 568], [1151, 108], [1179, 217], [1214, 457], [1228, 408]], "atoms_Å": "Se 0.000 0.000 0.000; F -1.596 1.920 -0.934; C -1.088 1.618 0.259; F -0.377 2.653 0.686; F -2.088 1.433 1.111; F 1.308 -1.300 1.924; C 0.462 -0.272 1.893; F 1.056 0.782 2.434; F -0.592 -0.573 2.640"}}, {"species": "Se(CF3)", "name": "(trifluoromethyl)selenium", "formula": "CF3Se", "spin": "doublet", "⟨S²⟩_in_ωB97M-V": 0.753, "starts_relaxed": {"by the learned potential": 16, "by DFT, until clearly higher": 3}, "in_PBE0-D3(BJ)": {"bonds_to_the_centre": [{"ligand": "CF3", "count": 1, "distances_Å": {"Se–C": 1.956}, "bond_order": 0.98, "relaxed_force_constant_N_per_m": 247, "ligand's_intrinsic_charge_e": -0.09}], "centre's_charge_e": {"intrinsic": 0.09, "Bader": 0.21}, "centre's_intrinsic_spin_population": 1.0, "dipole_moment_D": 1.1, "highest_filled_level_eV": -7.53, "orbital_gap_eV": 2.61, "zero_point_energy_kJ_per_mol": 36.2, "entropy_at_298_K_J_per_mol_K": 310, "strongest_harmonic_infrared_bands_[cm⁻¹,km/mol]": [[331, 2], [756, 18], [1118, 413], [1172, 266], [1182, 237]], "atoms_Å": "Se 0.000 0.000 0.000; F 0.707 -0.607 2.589; C -0.392 -0.344 1.886; F -0.965 0.746 2.398; F -1.222 -1.370 2.050"}}, {"species": "CF3", "name": "trifluoromethyl radical", "formula": "CF3", "smiles": "F[C](F)F", "spin": "doublet", "⟨S²⟩_in_ωB97M-V": 0.752}], "run_times": ["search over shapes, conformers and spins, with the learned potential OrbMol-v2, 3 runs (4 to 9 atoms): 13 to 27 s each on 4 vCPUs (AMD EPYC).", "PBE0-D3(BJ) relaxations and vibrations, in the DFT code, 3 runs (4 to 9 atoms): 25 to 470 s each on 4 vCPUs (AMD EPYC).", "single points in four functionals, with PBE0's charges and bond orders, in the DFT code, 3 runs (4 to 9 atoms): 10 to 99 s each on 4 vCPUs (AMD EPYC).", "CCSD(T) in a triple-zeta basis, and MP2 in a quadruple-zeta one, in the DFT code (9 atoms): 142 s on 16 vCPUs (AMD EPYC).", "CCSD(T) in a triple-zeta basis, and MP2 in a quadruple-zeta one, in the DFT code (5 atoms): 128 s on 8 vCPUs (AMD EPYC).", "CCSD(T) in a triple-zeta basis, and MP2 in a quadruple-zeta one, in the DFT code (4 atoms): 17 s on 4 vCPUs (AMD EPYC).", "PBE0-D3(BJ) single points of the two unrelaxed fragments, in the DFT code (5 atoms): 17 s on 4 vCPUs (AMD EPYC)."]}